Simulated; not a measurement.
{"formula": "YCu2Au4Al", "space_group": "R-3m", "property": "Bader charges", "method": {"name": "r²SCAN, with Bader's analysis of the density", "program": "our DFT code", "known_error": "In our tests on over 100 crystals, our DFT code's and VASP's mean charges of an element differed by 0.01 e in the median, and by about 0.3 e at most, in perchlorates, where our DFT code's match a calculation with all the electrons."}, "notes": ["Sites are numbered by element in the order of the structure's list, and are given only where an element's atoms differ by 0.05 e or more.", "A Bader charge is not an oxidation state: in a salt it's usually smaller, and in an alloy it also counts how the atoms share the space.", "Our own script averages the atoms' charges, and gives any maximum of the density on a bond between two like atoms of a non-metal or metalloid to those atoms.", "Electrons between the atoms, as in an electride, count as an atom's unless the density has a maximum there.", "The values leave out spin–orbit coupling."], "structure": {"cell": {"a": 4.392, "c": 25.011}, "sites": [["Y", "3a", 0, 0, 0], ["Cu", "6c", 0, 0, 0.242], ["Au", "6c", 0, 0, 0.1306], ["Au", "6c", 0, 0, 0.3964], ["Al", "3b", 0, 0, 0.5]], "relaxed_in": "r²SCAN", "starting_structure": "a calculated one from the Alexandria database"}, "values": {"mean_charges_e": {"Y": 1.88, "Cu": 0.23, "Au": -1.07, "Al": 1.95}, "charges_of_unlike_sites_e": {"Au1": -0.97, "Au2": -1.18}, "mean_basin_volumes_Å3": {"Y": 14.9, "Cu": 12.7, "Au": 23.2, "Al": 6.3}}, "ground_state": {"method": "r²SCAN", "program": "our DFT code", "energy_above_hull_meV_per_atom": 104, "magnetic_order": "none"}, "run_times": {"this_property": ["Our DFT code, r²SCAN single point with Bader charges (8 atoms, 722 k-points): 32 s on 4 vCPUs (Intel Xeon)."]}}